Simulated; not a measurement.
{"formula": "RhPd6Zn5", "space_group": "Cmmm", "property": "orbital make-up of the electronic states", "method": {"name": "r²SCAN, with Löwdin's projections of the states", "program": "our DFT code", "known_error": "In our tests on 61 crystals, our DFT code and VASP agreed within 0.05 eV on a centre and 1 point on a share nine times in ten, but another choice of orbitals often changes a share by 10 to 60% of itself, and typically moves a centre by 0.1 eV, or by 0.3 for an early metal's d and 0.7 for a metal's p."}, "notes": ["Our DFT code projects the states on free atoms' orbitals, made orthogonal by Löwdin's method, and our own script averages over energy, so counts and shares are approximate.", "A shell's centre is the mean energy of the middle 80% of its filled states, over all its element's atoms, and its marks are the means around their 10% and 90% points. Its count includes its share of the bonds, so a formally empty shell has one too.", "In our tests against measurement (in arXiv:1505.05245 and arXiv:2007.11150), r²SCAN put the d states of Zn and Cd 1.6 to 3.2 eV too high.", "Energies are from the Fermi level, and states are counted down to −12 eV, or −17 for Zn 3d. A shell may have gaps between its marks, so its centre is a mean and needn't be a level. Weight in a distant band can pull a mark far out, and the centre too.", "Densities of states are of both spins, and are converged to about 5%, except beside narrow peaks and in dips. Those at the Fermi level are averaged over about 0.1 eV, so beside a steep edge they take in its tail.", "The rest of the states lies in shells that aren't named, such as most elements' outer s, or in no orbital, as between the atoms. Most metals' empty p shells aren't projected on, so their neighbours' counts and shares take in part of that weight."], "structure": {"cell": {"a": 4.064, "b": 12.245, "c": 6.796}, "sites": [["Rh", "2a", 0, 0, 0], ["Pd", "4l", 0, 0.5, 0.2687], ["Pd", "8n", 0, 0.17, 0.2541], ["Zn", "2d", 0, 0, 0.5], ["Zn", "4i", 0, 0.3458, 0], ["Zn", "4j", 0, 0.3331, 0.5]], "relaxed_in": "r²SCAN", "starting_structure": "a calculated one from the Alexandria database"}, "values": {"filled_shells": {"Rh 4d": {"electrons_per_atom": 8.6, "centre_eV": -1.76, "lower_mark_eV": -4.4, "upper_mark_eV": -0.3}, "Pd 4d": {"electrons_per_atom": 9.5, "centre_eV": -3.05, "lower_mark_eV": -5.1, "upper_mark_eV": -1.4}, "Zn 3d": {"electrons_per_atom": 10.0, "centre_eV": -7.25, "lower_mark_eV": -7.6, "upper_mark_eV": -6.4}}, "states_at_the_fermi_level_per_eV_per_atom": 0.42, "mean_states_per_eV_per_atom_in_ranges_from_the_fermi_level": {"−1.5 to 0 eV": 0.69, "−0.3 to 0 eV": 0.44, "0 to 0.3 eV": 0.34, "0 to 1.5 eV": 0.31}, "shares_at_the_fermi_level_percent": {"Rh 4d": 38, "Pd 4d": 31, "Zn 3d": 1, "the rest": 30}, "states_at_the_fermi_level_per_eV_per_atom_of_its_element": {"Rh 4d": 1.94, "Pd 4d": 0.26, "Zn 3d": 0.008}}, "ground_state": {"method": "r²SCAN", "program": "our DFT code", "energy_above_hull_meV_per_atom": 63, "magnetic_order": "none"}, "notes_on_the_results": {"notes": ["Within 1.5 eV of the Fermi level the density of states, per eV and atom and averaged over about 0.1 eV, is highest (1.03) at −0.50 eV. Within 1.5 eV of the Fermi level it is lowest (0.25) at +0.40 eV."]}, "run_times": {"this_property": ["Our DFT code, r²SCAN single point with density of states (12 atoms, 486 k-points, 2,890-point k-mesh for the density of states): 35 s on 16 vCPUs (AMD EPYC)."]}}